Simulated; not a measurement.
{"formula": "NaAl11O17", "space_group": "P6_3/mmc", "property": "relaxed structure and ground state", "method": {"name": "PBE+D3", "program": "dft", "in_general": "The crystal is relaxed with density functional theory in a plane-wave PAW code, using PBE+D3, with spin. That is PBE, a GGA functional, with the D3(BJ) correction for dispersion forces. DFT starts from a learned potential's guess (PET-MAD or PET-OMat) where that lies near the starting structure, and from the starting structure too where the guess goes far. A few collinear magnetic orders are tried wherever a moment survives, and the relaxation keeps the starting symmetry unless such an order lowers it. All this is at 0 K, for perfectly ordered crystals, without zero-point energy, spin–orbit coupling or a Hubbard U.", "caveats": ["Real β-alumina has extra Na and O, disordered in its conducting planes. This is the ideal NaAl₁₁O₁₇."]}, "structure": {"cell": {"a": 5.62, "c": 22.636}, "sites": [["Na", "2c", "1/3", "2/3", 0.25], ["Al", "2a", 0, 0, 0], ["Al", "4f", "1/3", "2/3", 0.5248], ["Al", "4f", "1/3", "2/3", 0.6755], ["Al", "12k", 0.1674, 0.3348, 0.107], ["O", "2d", "1/3", "2/3", 0.75], ["O", "4e", 0, 0, 0.1422], ["O", "4f", "1/3", "2/3", 0.0554], ["O", "12k", 0.1572, 0.3144, 0.5499], ["O", "12k", 0.4963, 0.9926, 0.1464]], "relaxed_in": "PBE+D3", "starting_structure": "a calculated one from the Materials Project", "before_relaxation": {"space_group": "P6_3/mmc", "cell": {"a": 5.591, "c": 22.546}, "sites": [["Na", "2c", "1/3", "2/3", 0.25], ["Al", "2a", 0, 0, 0], ["Al", "4f", "1/3", "2/3", 0.525], ["Al", "4f", "1/3", "2/3", 0.6754], ["Al", "12k", 0.1675, 0.335, 0.1068], ["O", "2d", "1/3", "2/3", 0.75], ["O", "4e", 0, 0, 0.1415], ["O", "4f", "1/3", "2/3", 0.0554], ["O", "12k", 0.1571, 0.3142, 0.5499], ["O", "12k", 0.4968, 0.9936, 0.1459]]}}, "values": {"volume_Å3_per_atom": 10.68, "density_g_per_cm3": 3.17, "formation_energy_eV_per_atom": -2.98, "band_gap_eV": 4.61, "least_direct_gap_eV": 4.61, "magnetic_order": "none"}, "notes_on_the_results": {"notes": ["Relaxed NaAl₁₁O₁₇: space group P6_3/mmc, 58 atoms in the primitive cell, 10.68 Å³ per atom, 3.17 g/cm³", "Neighbours: Na has 9 O (6 at 2.83 and 3 at 3.24 Å). Al1 and Al4 have 6 O at 1.81 to 2.04 Å [AlO₆ octahedron, uneven bonds, angles 81 to 101°]. Al2 has 4 O (3 at 1.81 and 1 at 1.82 Å) [AlO₄ tetrahedron]. Al3 has 4 O (1 at 1.69 and 3 at 1.78 Å) [AlO₄ tetrahedron]. O1 has 2 Al at 1.69 Å (180° apart) and 3 Na at 3.24 Å. O2 has 3 Al at 1.81 Å. O3 and O4 have 4 Al at 1.81 to 2.04 Å. O5 has 3 Al (1 at 1.78 and 2 at 1.83 Å) and 1 Na at 2.83 Å. The shortest Al–Al distance is 2.80 Å and Na–Al 3.62 Å.", "Formation energy: −2.980 eV per atom, from bcc Na (space group Im-3m), fcc Al (space group Fm-3m) and O₂ molecules.", "Magnetism: no moments survive from a start with parallel spins.", "Band gap (PBE+D3): 4.61 eV, direct, at Γ."]}, "run_times": {"this_calculation": ["The learned potential PET-MAD, first guess at the structure, which DFT may not use (58 atoms): 25 s on 4 vCPUs (AMD EPYC).", "PBE+D3 single point (58 atoms, 16 k-points, spin-polarised): 30 s on 4 vCPUs (Intel Xeon).", "PBE+D3 relaxation, 2 runs (58 atoms): 8 s (16 k-points, 7 steps) and 13 s (98 k-points, 2 steps) on 16 vCPUs (AMD EPYC).", "PBE+D3 single point with band energies (58 atoms, 16 k-points, bands at 24 k-points): 11 s on 16 vCPUs (AMD EPYC).", "PBE+D3 single point with band energies (58 atoms, 16 k-points, bands at 3 k-points): 10 s on 4 vCPUs (AMD EPYC).", "s-dftd3, D3 dispersion energies at several volumes (58 atoms): 2 s on 4 vCPUs (AMD EPYC).", "Together these used 13 vCPU-minutes."]}}